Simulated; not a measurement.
{"formula": "Fe2B2O5", "space_group": "P-1", "property": "relaxed structure and ground state", "method": {"name": "vdW-DF-cx", "program": "VASP 6.6.1", "in_general": "The crystal is relaxed with density functional theory in VASP, a plane-wave PAW code, using vdW-DF-cx, a nonlocal van der Waals functional, with spin. DFT starts from a learned potential's guess (PET-MAD or PET-OMat) where that lies near the starting structure, and from the starting structure too where the guess goes far. A few collinear magnetic orders are tried wherever a moment survives, and the relaxation keeps the starting symmetry unless such an order lowers it. All this is at 0 K, for perfectly ordered crystals, without zero-point energy, spin–orbit coupling or a Hubbard U. VASP gives the energies, forces and stresses, and our own optimiser moves the atoms and the cell, with the stress corrected for the finite cutoff.", "caveats": ["This functional's exchange is a GGA's, which makes a magnetic insulator's gap far too narrow, or closes it. In our test rev-vdW-DF2 gave NiCl₂ 1.0 eV, where HSE06 gave 4.2."]}, "notes": ["This functional's exchange is a GGA's, which makes a magnetic insulator's gap far too narrow, or closes it. In our test rev-vdW-DF2 gave NiCl₂ 1.0 eV, where HSE06 gave 4.2."], "values": {"volume_Å3_per_atom": 9.5, "density_g_per_cm3": 4.14, "formation_energy_eV_per_atom": -1.765, "band_gap_eV": 0.24, "least_direct_gap_eV": 0.4, "magnetic_order": "antiferromagnetic", "net_spin_moment_μB_per_formula_unit": 0.0, "largest_atomic_spin_moment_μB": 3.36}, "structure": {"cell": {"a": 3.072, "b": 6.48, "c": 8.835, "alpha": 102.51, "beta": 87.97, "gamma": 94.78}, "sites": [["Fe", "2i", 0.2026, 0.3684, 0.1159], ["Fe", "2i", 0.2202, 0.7843, 0.6772], ["B", "2i", 0.3226, 0.3069, 0.6309], ["B", "2i", 0.346, 0.8678, 0.1662], ["O", "2i", 0.2565, 0.0713, 0.162], ["O", "2i", 0.2455, 0.2728, 0.478], ["O", "2i", 0.2903, 0.5002, 0.7327], ["O", "2i", 0.2661, 0.6898, 0.0532], ["O", "2i", 0.4542, 0.139, 0.6928]], "relaxed_in": "vdW-DF-cx", "starting_structure": "a calculated one from the Materials Project", "before_relaxation": {"space_group": "P-1", "cell": {"a": 3.212, "b": 6.18, "c": 9.302, "alpha": 104.31, "beta": 90.26, "gamma": 91.57}, "sites": [["Fe", "2i", 0.241, 0.363, 0.1009], ["Fe", "2i", 0.2489, 0.7955, 0.6412], ["B", "2i", 0.3022, 0.3229, 0.6447], ["B", "2i", 0.3427, 0.8731, 0.1682], ["O", "2i", 0.2337, 0.0867, 0.178], ["O", "2i", 0.2376, 0.2768, 0.4969], ["O", "2i", 0.2536, 0.527, 0.7396], ["O", "2i", 0.2562, 0.6892, 0.0566], ["O", "2i", 0.4327, 0.1441, 0.703]]}}, "notes_on_the_results": {"notes": ["Relaxed Fe₂B₂O₅: space group P-1, 18 atoms in the primitive cell, 9.50 Å³ per atom, 4.14 g/cm³", "Neighbours: Fe1 and Fe2 have 6 O at 1.97 to 2.33 Å and 1 Fe at 2.53 Å [FeO₆ octahedron, uneven bonds, angles 61 to 105°]. B1 and B2 have 3 O at 1.35 to 1.42 Å. O1, O3 and O4 have 1 B at 1.36 to 1.38 Å and 3 Fe at 2.03 to 2.26 Å. O2 has 1 B at 1.35 Å and 2 Fe at 1.97 and 2.11 Å. O5 has 2 B at 1.41 and 1.42 Å (133° apart) and 1 Fe at 2.33 Å.", "Formation energy: −1.765 eV per atom, from ferromagnetic bcc Fe (space group Im-3m), α-rhombohedral B (space group R-3m) and O₂ molecules.", "Magnetism: antiferromagnetic, with no net moment. Spins are parallel out to 3.34 Å, and opposed in all of the Fe2–Fe2 pairs at 4.44 Å and in all at 4.69 Å. The spins form alternating (011) layers, 4.6 Å apart. The moments within atomic spheres, whose radii are about 0.4 of each atom's shortest bond and so grow with it, are Fe1 ±3.36, Fe2 ±3.31, O1 ±0.11, O2 ±0.08, O3 ±0.12, O4 ±0.09 μB.", "This is the lowest state found from 40 collinear starts. On the structure relaxed from parallel spins, rougher runs with fewer k-points give the states these energies in meV per Fe, by the share of pairs that are opposed: this order (none of Fe1–Fe2 at 2.53 Å, none of Fe1–Fe1 at 3.27 Å, all of Fe2–Fe2 at 4.44 Å and half of Fe1–Fe2 at 4.80 Å), −12.0; none of Fe1–Fe2 at 2.53 Å, all of Fe1–Fe1 at 3.27 Å, all of Fe2–Fe2 at 4.44 Å and none of Fe1–Fe2 at 4.80 Å, −9.8; none of Fe1–Fe2 at 2.53 Å, all of Fe1–Fe1 at 3.27 Å, all of Fe2–Fe2 at 4.44 Å and half of Fe1–Fe2 at 4.80 Å, −8.1; parallel, 0; all of Fe1–Fe2 at 2.53 Å, none of Fe1–Fe1 at 3.27 Å, none of Fe2–Fe2 at 4.44 Å and all of Fe1–Fe2 at 4.80 Å, +334. With each relaxed and with the full k-points, this state lies 13.0 meV per Fe below parallel spins. The list leaves out further states, from −7.6 up.", "Band gap (vdW-DF-cx): 0.24 eV, indirect. The least direct gap is 0.40 eV. That is in the zone of the magnetic cell, which is twice as large as the crystal's primitive cell and folds its bands."]}, "run_times": {"this_calculation": ["The learned potential PET-OMat, first guess at the structure, which DFT may not use (18 atoms): 10 s on 4 vCPUs (AMD EPYC).", "VASP, vdW-DF-cx single point, 51 runs: from 74 s (18 atoms, 60 k-points, light settings) to 70 min (36 atoms, 32 k-points, spin-polarised, light settings) on 32 vCPUs, summing to 7.6 h.", "The learned potential PET-OMat, finite-difference Hessian to precondition DFT's relaxation, 5 runs: from 11 s (18 atoms) to 16 s (36 atoms) on 4 vCPUs (AMD EPYC), summing to 71 s.", "VASP, vdW-DF-cx relaxation, 5 runs: from 7.7 min (18 atoms, 60 k-points, spin-polarised, 3 steps) to 68 min (18 atoms, 120 k-points, spin-polarised, 13 steps) on 32 vCPUs (AMD EPYC), summing to 2.6 h.", "VASP, vdW-DF-cx single point with band energies (36 atoms, 60 k-points, bands at 264 k-points, spin-polarised): 80 min on 32 vCPUs (AMD EPYC).", "Together these used 369 vCPU-hours."]}}